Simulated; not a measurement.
{"formula": "Y4Co2Pd", "space_group": "Cm", "property": "relaxed structure and formation energy", "method": {"name": "r²SCAN", "program": "dft", "known_error": "On magnetic metals in our tests, it missed measured formation enthalpies by 0.08 eV per atom and volumes by 2% on average. Its competing phases and elements may have used any of our builds. Put on one zero, their energies agreed within 0.13 meV per atom in nine of ten, but about one magnetic run in fifty ended in another state."}, "notes": ["A learned potential took the relaxation's first steps, and DFT finished it. No distortion of lower symmetry was looked for, except any that an order of spins or orbitals brings, so the crystal may be unstable against one.", "The hull is built from a list of measured and predicted phases of these elements, in the same method. Most of those were relaxed by a learned potential and then loosely by DFT, which in a few left the potential's cell as it was.", "In our tests the cohesive energies of 22 transition metals missed by 0.4 eV per atom on average, and a compound carries its elements' errors in proportion.", "The states at the Fermi level are averaged over about 0.1 eV.", "A label such as Y1 counts that element's sites, in the structure's order.", "The formation energy is relative to hcp Y (ferromagnetic in r²SCAN, unlike the real metal; the moments lower that metal by about 40 meV per Y atom), ferromagnetic fcc Co (lower in r²SCAN than its usual form) and fcc Pd (ferromagnetic in r²SCAN, unlike the real metal; the moments lower that metal by about 10 meV per Pd atom).", "Our list of phases has no other structure of this formula, so none was compared.", "r²SCAN puts the magnetic metals Cr, Fe and Co too low in energy beside many of their compounds, so one that has been made can seem unstable, most of all where that element is among its competing phases. In our tests, the formation energies of CoSb, Co₂P, Zr₂Co, HfCo₂, FeGe, FeSi and Cr₃Si lay about 0.1 to 0.2 eV per atom above measured ones, but those of Pt's alloys with Cr or Fe (CrPt₃, FePt, FePt₃ and Fe₃Pt) lay about as far below.", "r²SCAN can give a metal moments that are too large, or that the real one lacks, and can choose the wrong order."], "structure": {"cell": {"a": 11.128, "b": 8.365, "c": 7.545, "beta": 109.81}, "sites": [["Y", "2a", 0.0045, 0, 0.0316], ["Y", "2a", 0.0089, 0, 0.5072], ["Y", "2a", 0.5, 0, 1], ["Y", "2a", 0.5075, 0, 0.5312], ["Y", "4b", 0.221, 0.2478, 0.8761], ["Y", "4b", 0.238, 0.2717, 0.3737], ["Co", "2a", 0.7749, 0, 0.1366], ["Co", "2a", 0.8121, 0, 0.6886], ["Co", "4b", 0.4391, 0.276, 0.7297], ["Pd", "2a", 0.2849, 0, 0.6329], ["Pd", "2a", 0.2932, 0, 0.1755]], "relaxed_in": "r²SCAN", "before_relaxation": {"source": "a calculated one from the Alexandria database", "space_group": "Cm", "cell": {"a": 11.225, "b": 8.194, "c": 7.532, "beta": 109.69}, "sites": [["Y", "2a", 0, 0, 0], ["Y", "2a", 0.0057, 0, 0.5044], ["Y", "2a", 0.4985, 0, 0.9858], ["Y", "2a", 0.5063, 0, 0.5154], ["Y", "4b", 0.2174, 0.2589, 0.8616], ["Y", "4b", 0.234, 0.2724, 0.3598], ["Co", "2a", 0.7803, 0, 0.1339], ["Co", "2a", 0.7983, 0, 0.6502], ["Co", "4b", 0.4383, 0.2632, 0.7177], ["Pd", "2a", 0.2807, 0, 0.6256], ["Pd", "2a", 0.2893, 0, 0.1529]]}}, "values": {"formation_energy_eV_per_atom": -0.233, "energy_above_hull_meV_per_atom": 102, "cohesive_energy_eV_per_atom": 4.52, "band_gap_eV": 0.0, "states_at_fermi_level_per_eV_per_atom": 0.69, "unenhanced_sommerfeld_coefficient_mJ_per_K2_per_mol_of_atoms": 1.62, "density_g_per_cm3": 5.83, "volume_Å3_per_atom": 23.6, "magnetic_order": "antiferromagnetic", "kind_of_order_is_decided_in_this_method": true, "net_moment_μB_per_formula_unit": 0.0, "dimensions_of_bonding": 3, "is_polar": true, "nearest_neighbours_Å": {"Co–Co": 2.3, "Y–Co": 2.74, "Co–Pd": 2.82, "Y–Pd": 2.83}, "neighbours": {"Y1": "4 Co (1 at 2.74, 2 at 2.85 and 1 at 2.92 Å), 1 Pd at 3.02 Å and 7 Y at 3.57 to 3.75 Å", "Y2": "4 Co (2 at 2.80, 1 at 2.95 and 1 at 3.11 Å), 1 Pd at 2.89 Å and 5 Y (2 at 3.42, 1 at 3.57 and 2 at 3.63 Å)", "Y3": "3 Co (1 at 2.88 and 2 at 3.00 Å), 2 Pd at 2.98 and 3.02 Å and 7 Y at 3.57 to 3.68 Å", "Y4": "2 Pd at 2.83 and 2.92 Å, 3 Co (2 at 2.99 and 1 at 3.19 Å) and 7 Y at 3.56 to 3.70 Å", "Y5": "4 Co at 2.81 to 3.00 Å, 2 Pd at 2.97 and 3.01 Å and 7 Y at 3.56 to 3.70 Å", "Y6": "3 Co (1 at 2.74, 1 at 2.85 and 1 at 2.94 Å), 2 Pd at 2.90 and 2.93 Å and 9 Y at 3.42 to 3.86 Å", "Co1": "7 Y at 2.74 to 3.11 Å", "Co2": "2 Co at 2.30 Å (109° apart) and 7 Y at 2.74 to 3.19 Å", "Co3": "1 Co at 2.30 Å, 7 Y at 2.80 to 3.00 Å and 1 Pd at 2.82 Å", "Pd1": "2 Co at 2.82 Å and 7 Y at 2.83 to 3.01 Å", "Pd2": "7 Y at 2.90 to 3.02 Å"}, "shortest_distances_of_other_pairs_Å": {"Pd–Pd": 3.48}, "lowest_mixture_of_other_formulas": [{"formula": "YCo", "space_group": "R-3m", "share_of_atoms": 0.571, "formation_energy_eV_per_atom": -0.116, "structure_is_from": "the Materials Project"}, {"formula": "Y3Pd", "space_group": "Pnma", "share_of_atoms": 0.286, "formation_energy_eV_per_atom": -0.481, "structure_is_from": "the Materials Project"}, {"formula": "YPd", "space_group": "Cmcm", "share_of_atoms": 0.143, "formation_energy_eV_per_atom": -0.921, "structure_is_from": "the Materials Project"}], "energy_above_that_mixture_meV_per_atom": 102}, "run_times": {"relaxation_and_ground_state": ["The learned potential PET-OMat, first guess at the structure, which DFT may not use (14 atoms): 9 s on 4 vCPUs (AMD EPYC).", "r²SCAN single point, 2 runs (14 atoms): 33 s (100 k-points, light settings) and 3.0 min (30 k-points, spin-polarised) on 4 vCPUs (Intel Xeon).", "r²SCAN single point, 24 runs (spin-polarised): from 16 s (14 atoms, 100 k-points, light settings) to 5.6 min (28 atoms, 72 k-points, light settings) on 16 vCPUs, summing to 54 min.", "r²SCAN relaxation, with its SCF unconverged (14 atoms, 147 k-points, spin-polarised): 2.9 min on 16 vCPUs (AMD EPYC).", "r²SCAN relaxation (14 atoms, 147 k-points, spin-polarised, 9 steps): 22 min on 16 vCPUs (AMD EPYC).", "r²SCAN single point, 2 runs (14 atoms, 100 k-points, spin-polarised, light settings): 2.2 to 10 min each on 16 vCPUs (Intel Xeon).", "r²SCAN relaxation (28 atoms, 60 k-points, spin-polarised, 8 steps): 4.3 min on 16 vCPUs (Intel Xeon).", "r²SCAN single point with band energies (28 atoms, 144 k-points, bands at 113 k-points, spin-polarised): 5.1 min on 16 vCPUs (AMD EPYC).", "Together these used 27 vCPU-hours."]}}